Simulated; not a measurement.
{"formula": "NaRuCl6", "space_group": "R-3m", "property": "band gap", "method": {"name": "HSE06, without phonons or spin–orbit coupling", "program": "dft", "known_error": "In our one test on a magnet of a 4d or 5d metal HSE06's gap was about 2 eV wider than the measured one, and in 44 magnetic insulators of 3d metals it missed by 0.7 eV on average."}, "notes": ["Whether the gap is direct is judged in the zone of the magnetic cell, which is twice as large as the crystal's primitive cell and folds its bands.", "The remaining notes are on the crystal's structure and ground state.", "r²SCAN+rVV10 can choose the wrong magnetic order, or give one to a crystal that really has none."], "caution": "The crystal's structure or ground state is in some doubt; see the notes after the results.", "values": {"band_gap_eV": 1.69, "gap_type": "indirect", "least_direct_gap_eV": 1.94}, "structure": {"cell": {"a": 10.382, "c": 7.158}, "sites": [["Na", "3a", 0, 0, 0], ["Ru", "3b", 0, 0, 0.5], ["Cl", "18h", 0.1041, 0.8959, 0.6869]], "relaxed_in": "r²SCAN+rVV10", "starting_structure": "a calculated one, made by putting other elements into a structure from the Materials Project or the Crystallography Open Database and relaxing it with the learned potential PET-OMat"}, "ground_state": {"method": "r²SCAN+rVV10", "program": "dft", "energy_above_hull_meV_per_atom": 58, "band_gap_eV": 0.86, "magnetic_order": "antiferromagnetic"}, "notes_on_the_results": {"notes": ["The remaining notes are on the crystal's structure and ground state.", "The ground state leaves out spin–orbit coupling, which is strong on Ru, and can change or remove the moments, and with them the order and any gap."]}, "run_times": {"this_property": ["HSE06 single point with band energies (16 atoms, 3×3×3 k-mesh, bands at 4 k-points, spin-polarised): 49 s on 16 vCPUs (AMD EPYC)."]}}